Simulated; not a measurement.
{"material": "Y₃Si₅ on InAs(001)", "family": "semiconductors under one contact", "design": {"semiconductor": "InAs", "face": "(001)", "contact": "Y3Si5"}, "name": "Y₃Si₅ on InAs(001)", "semiconductor": "InAs", "semiconductor_face": "(001)", "contact": "Y3Si5", "contact_structure": "AlB₂ type with ordered vacancies", "contact_space_group": "P-62m", "spin": "none, so any magnetic order is left out", "terminating_element": null, "segregated_element": null, "method": "Periodic cells of alternating semiconductor and contact, each with two interfaces and its own orientation of the contact, which takes the strain. The learned potential PET-MAD chose each cell's endings and arrangement. Our DFT code then relaxed all but the semiconductor's middle in r²SCAN (PAW, 480 eV). A barrier joins r²SCAN's Fermi level to the bulk's HSE06 band edges through the electrostatic potential in that middle, with spin–orbit coupling in the valence edge. It and the interface energy are means of the cell's two interfaces. The interface energy is against the bulk semiconductor and the strained contact, whose strain energy is the learned potential's, at the chemical potentials given, and against the pure element for any added atoms. A relaxation has settled once its forces are under 0.12 eV/Å and the next step promises under 0.03 eV, or once they are under 0.35 eV/Å and two steps have gained under 0.03 eV.", "check_against_measurements": {"summary": "The calculated electron barriers were compared with 84 published values, for cleanly laid metals and a few silicides on 16 semiconductors, and their difference between two semiconductors under one contact was 0.42 eV off (root mean square), or 0.38 eV without two partly finished cases. Diamond, SiC, GaN and ZnO were then set aside, as their barriers had been 0.6 to 1.2 eV off in separate checks of changing the contact, and on the other eleven it was 0.30 eV off, against 0.58 eV for predicting none, with barriers that were 0.16 eV too low on average, and nearly 0.4 eV on ZnS, ZnTe and CdTe. The difference between two contacts on one III–V crystal was worse than predicting none, and so was that between two nitrides or other such compounds on Si or Ge. On Ge, counting a later comparison, six of the seven contacts that were calculated under 0.35 eV measure 0.49 to 0.60. The ordered alloys, InAs, GaSb, AlSb, AlP, BP, BAs, BeTe, CdSe, the polar faces of CdS, compound contacts on any of these but Si and Ge, hole barriers, interface energies and the effect of changing the face are unchecked.", "properties": {"electron barrier": {"bar": "missed, with an error in a change of 0.42 eV, against a bar of 0.40 and 1.50 for predicting no change, once two partly finished cases are counted", "least_change_taken_as_resolved": "0.45 eV"}}, "failed": {"a barrier's change between two contacts on one III–V crystal": "an error in a change of 0.22 eV, against a bar of 0.40 and 0.17 for predicting no change", "a barrier's change between two nitrides or other such compounds on Si or Ge": "an error in a change of 0.36 eV, against a bar of 0.40 and 0.26 for predicting no change"}}, "notes": ["arsenic's chemical potential is against its layers as r²SCAN relaxed them, which lie much further apart than in grey arsenic", "every interface is clean and at 0 K; the search lets the outer 3 to 4 Å of each crystal mix, which for a reactive metal can take up most or all of the contact, as that may be only 11 Å thick", "the search is short and can miss the lowest arrangement, and the barriers have no image lowering or band bending", "the k-mesh is shifted to leave out the zone's centre, so states at a band's very edge aren't sampled; a negative barrier means that the Fermi level lies in the band, and its size is rough", "VASP supplied the band edges' small steps from the k-mesh to the true extrema, and the spin–orbit shift"], "caution": "Some of these results are doubtful; see the notes after them.", "electron_barrier_eV": -0.56, "hole_barrier_eV": 0.81, "hse06_band_gap_eV": 0.25, "interface_energy_J_per_m2": 0.52, "values_are": "means over the cells", "cells_without_a_result": 0, "barrier_standard_error_eV": 0.17, "barrier_standard_error_is": "from the difference between a cell's two interfaces", "chemical_potentials_against_the_elements_eV": {"In": -0.39, "As": -0.39, "Y": -0.96, "Si": -0.58}, "cells": [{"contact_face": "(10-10)", "contact_strains_percent": [3.7, -2.4], "area_angstrom2": 111.9, "formula": "As54In48Si53Y35", "electron_barrier_eV": -0.56, "hole_barrier_eV": 0.81, "interface_energy_J_per_m2": 0.52, "rough_electron_barriers_at_the_semiconductors_upper_and_lower_faces_from_the_field_in_its_middle_eV": [-0.4, -0.73], "k_mesh": [4, 2, 1], "largest_force_eV_per_angstrom": 0.075, "relaxation_settled": true, "thickest_mixed_layer_angstrom": 2.0, "contact_atoms": 88, "contact_atoms_over_3.6_angstrom_from_the_semiconductors": 54, "structure_from_the_learned_potential": {"lattice_angstrom": [[8.638, 0.0, 0.0], [0.0, 12.957, 0.0], [4.361, -3.078, 42.095]], "species": ["Si", "Si", "Si", "Si", "Si", "Y", "Si", "Y", "Si", "Si", "Y", "Y", "Si", "Si", "Si", "Si", "As", "Si", "Si", "Y", "Y", "Y", "Y", "Si", "As", "Y", "As", "As", "As", "As", "In", "In", "In", "In", "In", "In", "As", "As", "As", "As", "As", "As", "In", "In", "In", "In", "In", "In", "As", "As", "As", "As", "As", "As", "In", "In", "In", "In", "In", "In", "As", "As", "As", "As", "As", "As", "In", "In", "In", "In", "In", "In", "As", "As", "As", "As", "As", "As", "In", "In", "In", "In", "In", "In", "As", "As", "As", "As", "As", "As", "In", "In", "In", "In", "In", "In", "As", "As", "As", "As", "As", "As", "In", "In", "In", "In", "In", "In", "As", "As", "As", "As", "As", "As", "In", "In", "In", "In", "In", "In", "Si", "As", "As", "As", "Y", "Y", "As", "As", "Y", "Y", "As", "Y", "Y", "Si", "Si", "Si", "Si", "Si", "Si", "Y", "Si", "Si", "Y", "Y", "Si", "Y", "Si", "Si", "Si", "Si", "Y", "Y", "Y", "Y", "Si", "Si", "Si", "Si", "Si", "Si", "Si", "Si", "Si", "Si", "Si", "Si", "Y", "Y", "Y", "Y", "Y", "Y", "Y", "Y", "Si", "Si", "Si", "Si", "Si", "Si", "Si", "Si", "Y", "Y", "Y", "Y", "Si", "Si", "Si", "Si"], "cartesian_positions_angstrom": [[-0.05, 5.356, -18.423], [4.26, 12.006, -18.619], [4.266, 4.58, -17.056], [-0.063, 11.206, -17.325], [8.604, 8.882, -16.894], [6.416, 0.183, -16.819], [4.267, 8.724, -16.684], [6.391, 6.642, -16.808], [8.565, 2.471, -16.845], [4.268, 2.252, -16.697], [2.101, 0.173, -16.817], [2.145, 6.647, -16.805], [-0.017, 4.828, -16.04], [4.258, 11.098, -16.418], [4.227, 5.428, -14.864], [8.593, 11.87, -14.992], [8.616, 7.593, -14.969], [4.226, 0.65, -14.789], [-0.024, 1.223, -14.868], [6.339, 3.412, -14.907], [6.477, 9.699, -14.935], [2.226, 3.286, -14.873], [2.098, 9.738, -14.87], [5.611, 7.06, -13.822], [3.13, 7.186, -13.678], [6.513, 0.026, -13.102], [4.334, 11.058, -13.274], [8.57, 10.817, -12.882], [8.534, 2.498, -12.894], [4.387, 2.251, -12.948], [7.16, 6.407, -11.767], [1.446, 6.473, -11.622], [2.307, 10.775, -11.426], [2.173, 2.188, -11.334], [6.124, 10.297, -11.386], [6.392, 2.316, -10.98], [2.154, 8.56, -10.022], [6.459, 12.787, -10.029], [2.148, 4.425, -9.995], [6.522, 8.302, -9.866], [2.164, -0.018, -9.953], [6.49, 4.581, -9.863], [4.283, 8.566, -8.414], [0.058, 8.672, -8.386], [4.263, 4.372, -8.386], [4.32, -0.013, -8.389], [8.622, 12.932, -8.421], [0.047, 4.331, -8.357], [4.324, 2.169, -6.919], [4.306, 6.475, -6.845], [4.323, 10.761, -6.92], [-0.005, 2.138, -6.91], [0.014, 6.501, -6.875], [-0.0, 10.811, -6.882], [6.478, 10.797, -5.344], [6.478, 2.16, -5.344], [6.478, 6.478, -5.344], [2.16, 10.797, -5.344], [2.16, 2.16, -5.344], [2.16, 6.478, -5.344], [6.478, 0.0, -3.818], [6.478, 4.319, -3.818], [6.478, 8.638, -3.818], [2.16, 0.0, -3.818], [2.16, 4.319, -3.818], [2.16, 8.638, -3.818], [0.0, 8.638, -2.29], [0.0, 0.0, -2.29], [0.0, 4.319, -2.29], [4.319, 8.638, -2.29], [4.319, 0.0, -2.29], [4.319, 4.319, -2.29], [0.0, 10.797, -0.764], [0.0, 2.16, -0.764], [0.0, 6.478, -0.764], [4.319, 10.797, -0.764], [4.319, 2.16, -0.764], [4.319, 6.478, -0.764], [2.16, 6.478, 0.764], [2.16, 10.797, 0.764], [2.16, 2.16, 0.764], [6.478, 6.478, 0.764], [6.478, 10.797, 0.764], [6.478, 2.16, 0.764], [2.16, 8.638, 2.29], [2.16, 0.0, 2.29], [2.16, 4.319, 2.29], [6.478, 8.638, 2.29], [6.478, 0.0, 2.29], [6.478, 4.319, 2.29], [4.319, 4.319, 3.818], [4.319, 8.638, 3.818], [4.319, 0.0, 3.818], [0.0, 4.319, 3.818], [0.0, 8.638, 3.818], [0.0, 0.0, 3.818], [4.319, 6.478, 5.344], [4.319, 10.797, 5.344], [4.319, 2.16, 5.344], [0.0, 6.478, 5.344], [0.0, 10.797, 5.344], [0.0, 2.16, 5.344], [6.503, 2.148, 6.935], [6.471, 6.444, 6.837], [6.494, 10.864, 6.878], [2.136, 2.275, 6.85], [2.162, 6.458, 6.854], [2.153, 10.738, 6.791], [6.504, 8.656, 8.292], [2.088, 8.649, 8.346], [2.064, 12.944, 8.264], [6.611, 4.326, 8.471], [1.992, 4.343, 8.5], [6.678, 12.941, 8.594], [4.238, 12.958, 9.582], [4.31, 4.578, 9.676], [8.58, 8.092, 9.816], [4.316, 8.748, 9.712], [8.593, 4.93, 10.314], [0.47, 12.59, 10.318], [4.313, 6.664, 11.222], [4.648, 2.251, 11.324], [4.335, 10.904, 11.477], [8.574, 10.02, 11.791], [6.54, 12.961, 11.76], [8.628, 6.987, 12.738], [2.619, 6.469, 12.75], [5.992, 6.523, 12.768], [2.102, 3.585, 13.339], [6.531, 3.61, 13.33], [8.65, 1.4, 13.182], [2.272, 9.905, 13.481], [6.31, 9.793, 13.523], [4.239, 1.4, 13.482], [4.326, 12.06, 13.652], [8.618, 11.216, 14.941], [4.298, 5.242, 14.38], [-0.001, 4.902, 14.992], [8.626, 8.817, 15.117], [2.082, 0.352, 15.309], [8.611, 2.55, 15.349], [4.338, 2.8, 15.37], [6.514, 0.352, 15.381], [2.198, 6.846, 15.602], [4.282, 8.972, 15.416], [6.408, 6.838, 15.611], [4.299, 11.362, 15.951], [8.628, 12.119, 17.191], [4.302, 5.474, 17.04], [8.629, 5.611, 17.279], [6.484, 10.012, 17.405], [6.455, 3.533, 17.353], [2.119, 10.017, 17.409], [2.16, 3.52, 17.319], [8.625, 7.918, 17.302], [8.617, 1.494, 17.476], [4.3, 7.834, 17.494], [4.296, 1.084, 17.194], [8.621, 11.261, 19.402], [8.634, 4.472, 19.301], [4.302, 11.282, 18.976], [4.305, 4.73, 19.328], [8.623, 8.97, 19.337], [8.623, 2.152, 19.901], [4.303, 8.944, 19.576], [4.301, 2.41, 19.173], [6.422, 0.33, 19.29], [6.507, 6.785, 19.357], [2.18, 0.328, 19.29], [2.101, 6.783, 19.356], [6.522, 10.111, 21.307], [6.41, 3.576, 21.283], [2.084, 10.112, 21.306], [2.2, 3.576, 21.278], [8.619, 12.71, 21.322], [8.624, 5.648, 21.31], [4.305, 12.133, 21.27], [4.307, 5.916, 21.342], [8.624, 2.201, 22.708], [8.625, 7.934, 21.387], [4.308, 1.51, 21.353], [4.306, 8.27, 21.99], [6.414, 0.288, 23.292], [6.54, 6.777, 23.325], [2.199, 0.29, 23.263], [2.066, 6.767, 23.325], [8.63, 11.225, 23.227], [8.621, 4.518, 23.343], [4.306, 10.836, 23.307], [4.308, 4.574, 23.249]]}, "structure_relaxed_in_r2scan": {"lattice_angstrom": [[8.638, 0.0, 0.0], [0.0, 12.957, 0.0], [4.348, -3.018, 42.07]], "species": ["Si", "Si", "Si", "Si", "Si", "Y", "Si", "Y", "Si", "Si", "Y", "Y", "Si", "Si", "Si", "Si", "As", "Si", "Si", "Y", "Y", "Y", "Y", "Si", "As", "Y", "As", "As", "As", "As", "In", "In", "In", "In", "In", "In", "As", "As", "As", "As", "As", "As", "In", "In", "In", "In", "In", "In", "As", "As", "As", "As", "As", "As", "In", "In", "In", "In", "In", "In", "As", "As", "As", "As", "As", "As", "In", "In", "In", "In", "In", "In", "As", "As", "As", "As", "As", "As", "In", "In", "In", "In", "In", "In", "As", "As", "As", "As", "As", "As", "In", "In", "In", "In", "In", "In", "As", "As", "As", "As", "As", "As", "In", "In", "In", "In", "In", "In", "As", "As", "As", "As", "As", "As", "In", "In", "In", "In", "In", "In", "Si", "As", "As", "As", "Y", "Y", "As", "As", "Y", "Y", "As", "Y", "Y", "Si", "Si", "Si", "Si", "Si", "Si", "Y", "Si", "Si", "Y", "Y", "Si", "Y", "Si", "Si", "Si", "Si", "Y", "Y", "Y", "Y", "Si", "Si", "Si", "Si", "Si", "Si", "Si", "Si", "Si", "Si", "Si", "Si", "Y", "Y", "Y", "Y", "Y", "Y", "Y", "Y", "Si", "Si", "Si", "Si", "Si", "Si", "Si", "Si", "Y", "Y", "Y", "Y", "Si", "Si", "Si", "Si"], "cartesian_positions_angstrom": [[-0.052, 5.103, -17.981], [4.266, 12.006, -18.686], [4.257, 4.505, -16.87], [-0.062, 11.175, -17.356], [8.61, 8.851, -16.997], [6.422, 0.162, -16.826], [4.272, 8.665, -16.687], [6.358, 6.614, -16.881], [8.581, 2.671, -16.915], [4.273, 2.179, -16.533], [2.126, 0.157, -16.819], [2.172, 6.621, -16.858], [-0.036, 5.208, -15.526], [4.278, 11.008, -16.58], [4.277, 5.45, -14.725], [8.629, 11.853, -15.0], [8.583, 7.629, -14.972], [4.207, -0.033, -14.668], [-0.016, 1.236, -14.995], [6.412, 3.424, -14.916], [6.47, 9.74, -15.03], [2.137, 3.376, -14.899], [2.119, 9.766, -14.972], [5.549, 7.211, -13.814], [3.072, 7.228, -13.681], [6.658, 0.05, -13.157], [4.336, 10.925, -13.166], [8.597, 10.732, -12.886], [8.615, 2.359, -12.927], [4.343, 2.02, -13.115], [7.127, 6.484, -11.803], [1.407, 6.49, -11.637], [2.244, 10.79, -11.409], [2.258, 2.151, -11.407], [6.339, 10.525, -11.263], [6.276, 2.435, -11.208], [2.138, 8.561, -9.998], [6.477, 12.96, -9.986], [2.158, 4.408, -10.036], [6.478, 8.378, -9.884], [2.179, -0.002, -9.914], [6.483, 4.605, -9.89], [4.265, 8.59, -8.427], [0.028, 8.68, -8.402], [4.265, 4.388, -8.428], [4.333, 0.011, -8.382], [8.635, 12.969, -8.418], [0.049, 4.318, -8.416], [4.322, 2.2, -6.899], [4.306, 6.487, -6.844], [4.323, 10.776, -6.899], [-0.001, 2.166, -6.884], [0.01, 6.491, -6.882], [-0.004, 10.824, -6.873], [6.478, 10.797, -5.344], [6.478, 2.16, -5.344], [6.478, 6.478, -5.344], [2.16, 10.797, -5.344], [2.16, 2.16, -5.344], [2.16, 6.478, -5.344], [6.478, 0.0, -3.818], [6.478, 4.319, -3.818], [6.478, 8.638, -3.818], [2.16, 0.0, -3.818], [2.16, 4.319, -3.818], [2.16, 8.638, -3.818], [0.0, 8.638, -2.29], [0.0, 0.0, -2.29], [0.0, 4.319, -2.29], [4.319, 8.638, -2.29], [4.319, 0.0, -2.29], [4.319, 4.319, -2.29], [0.0, 10.797, -0.764], [0.0, 2.16, -0.764], [0.0, 6.478, -0.764], [4.319, 10.797, -0.764], [4.319, 2.16, -0.764], [4.319, 6.478, -0.764], [2.16, 6.478, 0.764], [2.16, 10.797, 0.764], [2.16, 2.16, 0.764], [6.478, 6.478, 0.764], [6.478, 10.797, 0.764], [6.478, 2.16, 0.764], [2.16, 8.638, 2.29], [2.16, 0.0, 2.29], [2.16, 4.319, 2.29], [6.478, 8.638, 2.29], [6.478, 0.0, 2.29], [6.478, 4.319, 2.29], [4.319, 4.319, 3.818], [4.319, 8.638, 3.818], [4.319, 0.0, 3.818], [0.0, 4.319, 3.818], [0.0, 8.638, 3.818], [0.0, 0.0, 3.818], [4.319, 6.478, 5.344], [4.319, 10.797, 5.344], [4.319, 2.16, 5.344], [0.0, 6.478, 5.344], [0.0, 10.797, 5.344], [0.0, 2.16, 5.344], [6.503, 2.131, 6.958], [6.472, 6.401, 6.858], [6.494, 10.828, 6.901], [2.141, 2.271, 6.872], [2.165, 6.418, 6.882], [2.154, 10.697, 6.817], [6.502, 8.604, 8.29], [2.105, 8.602, 8.359], [2.083, 12.927, 8.252], [6.632, 4.308, 8.481], [1.979, 4.321, 8.526], [6.662, 12.914, 8.576], [4.228, 12.863, 9.646], [4.316, 4.479, 9.71], [8.58, 8.091, 9.843], [4.334, 8.704, 9.768], [8.578, 4.919, 10.4], [0.496, 12.631, 10.325], [4.316, 6.577, 11.234], [4.805, 2.21, 11.275], [4.345, 10.803, 11.461], [8.558, 10.051, 11.756], [6.552, 12.932, 11.774], [8.646, 7.023, 12.81], [2.636, 6.362, 12.798], [6.008, 6.509, 12.787], [1.999, 3.606, 13.444], [6.571, 3.651, 13.397], [8.62, 1.444, 13.282], [2.247, 10.15, 13.482], [6.31, 9.94, 13.568], [4.174, 1.534, 13.46], [4.347, 12.189, 13.718], [8.598, 11.254, 15.063], [4.281, 5.244, 14.467], [-0.024, 4.952, 15.133], [8.644, 8.876, 15.123], [2.089, 0.44, 15.331], [8.597, 2.593, 15.419], [4.369, 2.926, 15.333], [6.491, 0.445, 15.404], [2.196, 6.929, 15.641], [4.262, 9.076, 15.384], [6.4, 6.929, 15.643], [4.312, 11.447, 15.994], [8.625, 12.295, 17.216], [4.297, 5.642, 17.123], [8.63, 5.69, 17.406], [6.515, 10.103, 17.417], [6.419, 3.642, 17.317], [2.08, 10.118, 17.407], [2.19, 3.617, 17.266], [8.619, 7.996, 17.303], [8.603, 1.695, 17.673], [4.293, 7.969, 17.463], [4.282, 1.217, 17.202], [8.624, 11.267, 19.317], [8.63, 4.14, 19.251], [4.301, 11.335, 19.042], [4.304, 4.802, 19.329], [8.616, 9.009, 19.344], [8.616, 1.789, 20.656], [4.29, 9.027, 19.553], [4.297, 2.466, 19.212], [6.43, 0.398, 19.294], [6.444, 6.878, 19.392], [2.158, 0.4, 19.284], [2.159, 6.875, 19.392], [6.532, 10.143, 21.302], [6.401, 3.64, 21.209], [2.062, 10.148, 21.311], [2.198, 3.637, 21.2], [8.607, 12.435, 21.302], [8.617, 5.662, 21.103], [4.284, 12.223, 21.287], [4.304, 5.932, 21.39], [8.622, 2.421, 23.012], [8.615, 7.928, 21.35], [4.301, 1.602, 21.452], [4.297, 8.27, 21.904], [6.473, 0.363, 23.218], [6.54, 6.828, 23.269], [2.122, 0.365, 23.192], [2.056, 6.815, 23.25], [8.62, 11.28, 23.344], [8.613, 4.712, 23.22], [4.302, 10.934, 23.313], [4.302, 4.423, 23.217]]}}], "notes_on_the_results": {"notes": ["in cell 1 the two interfaces together are rich in the semiconductor's anions, as the search could choose among a face's endings and add atoms; a real contact with fewer to draw on could have another barrier", "the chemical potentials given are in the middle of the range that the two crystals allow; the search could add or remove atoms at those, as if from a reservoir, and the interface energy includes what that gained; had the two crystals been their only source, with pure elements left over, the same cells would give about 0.9 J/m², or less if those elements reacted in turn", "at electron barriers under 0.11 eV the Fermi level is inside r²SCAN's own conduction band, whose electrons may hold the barrier up", "in its cell the two crystals have mixed, so the interface isn't abrupt: the barrier there is that of the mixed layer found, and not of the contact's own crystal and face, and the interface energy includes the heat of that reaction, as far as this thin cell and short search let it go"]}, "run_times": ["structure search with the learned potential PET-MAD (190 atoms): 964 s on 16 vCPUs (AMD EPYC).", "r²SCAN relaxation in our DFT code (190 atoms): 372 s on 60 vCPUs (AMD EPYC).", "r²SCAN single point in our DFT code (190 atoms): 251 s on 60 vCPUs (AMD EPYC)."]}